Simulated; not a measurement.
{"formula": "Y2SiO5", "space_group": "C2/c", "property": "point defect", "of": {"defect": "Mg on Y's site", "site": ["Y", "8f", 0.1416, 0.1234, 0.8352]}, "method": {"name": "DD-RSH-CAM supercell at one k-point, with the atoms relaxed from where r²SCAN left them after a search in PBEsol, and corrected for its size, with r²SCAN's changes of energy in a larger supercell of 192 atoms", "program": "VASP 6.6.1, with our DFT code for the band gap and the permittivities, and pydefect 0.10.1 for the correction", "known_error": "Four deep acceptors' levels were 0.4 to 1.2 eV deeper than measured; those tests had no larger supercell and no relaxation in the hybrid."}, "notes": ["The remaining notes are on the crystal's structure and ground state.", "The gap in r²SCAN is typically 20 to 30% too narrow, by our tests."], "caution": "Some of these results are doubtful; see the notes after them.", "values": {"host_band_gap_eV": 8.25, "stable_charges": [3, 2, 1, -1], "transition_levels": [{"charges": "+3/+2", "above_valence_band_eV": 1.02, "below_conduction_band_eV": 7.23}, {"charges": "+2/+1", "above_valence_band_eV": 2.31, "below_conduction_band_eV": 5.93}, {"charges": "+1/-1", "above_valence_band_eV": 2.81, "below_conduction_band_eV": 5.43}]}, "structure": {"cell": {"a": 14.431, "b": 6.739, "c": 10.426, "beta": 122.2}, "sites": [["Y", "8f", 0.0367, 0.2446, 0.4653], ["Y", "8f", 0.1416, 0.1234, 0.8352], ["Si", "8f", 0.1814, 0.4094, 0.3075], ["O", "8f", 0.0178, 0.0954, 0.8974], ["O", "8f", 0.0898, 0.4978, 0.1415], ["O", "8f", 0.1191, 0.2133, 0.3206], ["O", "8f", 0.2036, 0.1466, 0.6751], ["O", "8f", 0.2005, 0.4319, 0.9371]], "relaxed_in": "r²SCAN", "starting_structure": "a measured one from the Crystallography Open Database"}, "ground_state": {"method": "r²SCAN", "program": "our DFT code", "energy_above_hull_meV_per_atom": 0, "magnetic_order": "none"}, "notes_on_the_results": {"notes": ["Charges from +3 to −1 were calculated, in a supercell of 96 atoms whose images lie 10.4 Å apart. There, at one mean-value k-point, away from Γ, VASP relaxed 87 defect structures with PBEsol, and then, with r²SCAN, the best at each charge that the defect held. A relaxation stops, often at its first step in the second functional, once it is predicted to gain under 4 meV more in the first or 8 meV in the second, and that gain is counted. One that runs out of steps may have up to 50 meV left. The size correction (after Kumagai and Oba) uses a static permittivity of 10.0 to 12.0 by axis. Each of two sites of Y had its own search through the charges. The numbers here are for the site Y2, on which the defect costs least in r²SCAN, to within 0.05 eV, at a charge of 0.", "VASP then relaxed the perfect cell and six of the defect's structures in DD-RSH-CAM, on the same lattice. The perfect cell's atoms moved by up to 0.12 Å, which gained 0.51 eV, and the defect's structures were given the same moves beforehand. The valence-band top is the perfect cell's highest level, moved by r²SCAN's step from its k-point to the true top. The gap of 8.25 eV is DD-RSH-CAM's by our DFT code on r²SCAN's structure, less the 0.01 eV by which relaxing narrowed it at the cell's k-point. DD-RSH-CAM's share of exact exchange falls from 100% at short range to 30% at long range, which is the inverse of the crystal's electronic permittivity, and is half way between at 0.3 Å.", "With r²SCAN, VASP also relaxed the states that are stable or nearly so in a larger supercell, of 192 atoms whose images lie 13.5 Å apart, and corrected them likewise. That changed their energies by +0.30 eV at +3, −0.13 eV at +2, −0.14 eV at +1, −0.01 eV at 0 and +0.01 eV at −1. DD-RSH-CAM wasn't run in that cell, and its energies at those charges are given the same changes.", "As the Fermi level rises through the gap, the defect's charge goes from +3 to +2, then +1, then −1. (+3/+2) lies 1.02 eV above the valence-band top and 7.23 eV below the conduction-band bottom. (+2/+1) lies 2.31 eV above the valence-band top and 5.93 eV below the conduction-band bottom. (+1/−1) lies 2.81 eV above the valence-band top and 5.43 eV below the conduction-band bottom. It takes more than one electron at once (negative U), and there the charge 0 lies 0.15 eV higher.", "Counting from the valence-band top, the study from r²SCAN's energies, in HSE06's gap of 6.5 eV, has (+2/0) unsettled at 0.96 eV; (0/−1) at 1.67 eV. That puts (0/−1) 4.84 eV below HSE06's conduction-band bottom. That study's energy at a charge of 0 isn't plain r²SCAN's, whose self-interaction tends to spread a carrier. The trapped hole's energy is taken from its orbital, as calculated in the same structure without that carrier.", "At a charge of −1, it has 6 O at 2.13 to 2.30 Å, where Y had 6 O at 2.21 to 2.28 Å. At a charge of +1, it has 5 O at 1.97 to 2.30 Å, where Y had 6 O at 2.21 to 2.28 Å (of which 1 O is now 2.73 Å away), and lies 0.5 Å off the site, and one O atom has moved 1.4 Å off its site. At a charge of +2, with one unpaired electron and 96% of the atoms' spin on two O, it has 5 O at 1.96 to 2.27 Å, where Y had 6 O at 2.21 to 2.28 Å (of which 1 O is now 2.98 Å away), and lies 0.6 Å off the site, and one O atom has moved 1.5 Å off its site. At a charge of +3, it has 5 O at 1.93 to 2.27 Å, where Y had 6 O at 2.21 to 2.28 Å (of which 1 O is now 3.13 Å away), and lies 0.8 Å off the site, and 2 O atoms have moved 1.1 to 1.4 Å off their sites.", "The defect's own relaxation in DD-RSH-CAM gained 0.47 eV at +3, 0.12 eV at +2, 0.30 eV at +1, 0.10 eV at 0 and 0.04 eV at −1. With self-interaction taken out, the study in r²SCAN traps a hole 1.67 eV from the valence-band top, at a charge of 0. Methods can differ by half an eV or more on such a carrier, even on one structure.", "The following capture's numbers are only for information, and aren't settled, since one of its two states isn't counted as stable. At a charge of 0 the defect can capture an electron from the conduction-band bottom, which frees 5.58 eV. The atoms then move, by 3.8 amu^½ Å in mass-weighted distance, and give 1.89 eV to phonons, so the emission peaks at 3.69 eV. Of that relaxation, 0.37 eV is the correction for the cell's size, mostly for the ions' polarisation beyond it. The motion and its forces are only those within the cell. By the forces that set off that motion, the phonons' mean energy is 51 meV, and so the Huang–Rhys factor is 37. That makes the band 0.73 eV wide at half its height in the cold, and 0.84 eV at 300 K. The two states' parabolas cross 1.8 eV up, which is the classical barrier to capture without light. Any error in DD-RSH-CAM's gap passes into these energies. This capture is at the level (0/−1), 2.67 eV above the valence-band top and 5.58 eV below the conduction-band bottom. That isn't among the levels above, since the state at a charge of 0 misses being stable by 0.15 eV where it comes nearest. In that state, with one unpaired electron and 77% of the atoms' spin on one O, it has 5 O at 2.03 to 2.26 Å, where Y had 6 O at 2.21 to 2.28 Å (of which 1 O is now 2.54 Å away), and lies 0.3 Å off the site.", "The levels on the other site are only for information, and are from r²SCAN's energies in the first supercell, counted from HSE06's valence-band top. On Y1 it costs 0.44 eV more in mid-gap, and has (+2/+1) at 0.95 eV; (+1/−1) at 1.39 eV.", "This Mg has no valence electron left to give once the defect's charge is −1, so at +1 and +3 the further holes are on the host's atoms, some of which may have formed a new bond. Only the nearest neighbours are listed, so longer bonds may be left out. An element's sites are numbered in the order in which the structure lists them.", "In the study in r²SCAN, the last hole at a charge of +3 and +2 is bound hardly more deeply, if at all, than one that traps itself in the perfect crystal, which gains 0.97 eV with its self-interaction avoided. So it may belong or pass to the host, and those charges may not be stable. In our tests on nine oxides of Zn, Cd or main-group metals, DD-RSH-CAM's gap was always wider than the measured one, by 0.7 eV on average. So this gap may be too wide, and levels may lie nearer one edge or both than is given."]}, "run_times": {"this_property": ["Our DFT code, r²SCAN DFPT permittivity and Born charges with their ground state (32 atoms, 30 k-points, further k-points of its own for the field's response): 14 s on 16 vCPUs (AMD EPYC).", "Our DFT code, RPA@r²SCAN dielectric matrix at one q-point with its ground state (32 atoms, 3 k-points, 1,790 empty bands, 150 eV screening cutoff): 66 s on 16 vCPUs (AMD EPYC).", "Our DFT code, DD-RSH-CAM single point (32 atoms, 16 k-points): 1.9 min on 16 vCPUs (AMD EPYC).", "Our DFT code, DD-RSH-CAM's screened stand-in single point with band energies (32 atoms, 16 k-points, bands at 4 k-points): 2.6 min on 16 vCPUs (AMD EPYC).", "Our DFT code, r²SCAN single point (32 atoms, 30 k-points): 17 s on 4 vCPUs (Intel Xeon 6975P-C).", "Our DFT code, HSE06 single point with band energies (32 atoms, 16 k-points, bands at 4 k-points): 2.1 min on 16 vCPUs (AMD EPYC).", "Our DFT code, r²SCAN single point with band energies (32 atoms, 60 k-points, bands at 4 k-points): 10 s on 16 vCPUs (AMD EPYC).", "Our DFT code, r²SCAN DFPT Γ-point phonons, permittivity and Born charges with their ground state (32 atoms, 30 k-points, further k-points of its own for the field's response): 86 s on 16 vCPUs (AMD EPYC).", "pydefect, finite-size charge corrections, 105 runs: 1 to 4 s each on 4 vCPUs, summing to 4.2 min.", "Its runs, timed or not, include those on the perfect crystal, and the semilocal search for the defect's structures."]}}